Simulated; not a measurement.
{"formula": "CaPd2Ga2", "space_group": "I4/mmm", "property": "electric field gradients and quadrupole couplings", "method": {"name": "r²SCAN", "program": "dft", "known_error": "In our tests on 74 crystals, 83 quadrupole couplings of various elements lay typically 10% from the measured ones, and within 25% four times in five, though small ones can be far off."}, "notes": ["The gradients are for atoms at rest. Vzz is the tensor's principal value of largest size. A coupling is the size of eQVzz/h, for the isotope's tabulated quadrupole moment Q (Stone, IAEA, INDC(NDS)-0833, 2021)."], "caution": "Some of these results are doubtful; see the notes after them.", "values": {"sites": {"Ca": {"Vzz_1e21_V_per_m2": -1.03, "asymmetry": 0.0, "isotope": "43Ca", "quadrupole_coupling_size_MHz": 1.01, "highest_NQR_line_MHz": 0.217}, "Pd": {"Vzz_1e21_V_per_m2": null}, "Ga": {"Vzz_1e21_V_per_m2": -0.94, "asymmetry": 0.0, "Vzz_axis": "along c (towards a neighbouring Ga)", "isotope": "69Ga", "quadrupole_coupling_size_MHz": 3.89, "highest_NQR_line_MHz": 1.95}}}, "structure": {"cell": {"a": 4.186, "c": 10.659}, "sites": [["Ca", "2a", 0, 0, 0], ["Pd", "4d", 0, 0.5, 0.25], ["Ga", "4e", 0, 0, 0.3795]], "relaxed_in": "r²SCAN", "starting_structure": "a calculated one from the Open Quantum Materials Database"}, "ground_state": {"method": "r²SCAN", "program": "dft", "energy_above_hull_meV_per_atom": 19, "magnetic_order": "none"}, "notes_on_the_results": {"notes": ["In 10²¹ V/m², Vzz comes out as +0.3 (asymmetry 0.00) at Pd. That isn't given as a value, since it changes much with the k-points.", "By Löwdin's projections, Ga's p orbital along the axis of Vzz holds 0.78 electrons, and the two across it 0.79 each on average. These counts move charge from anions to cations, so they compare only between sites with like neighbours, and to about 0.03 electron. In our tests an imbalance of under 0.2 electron followed the gradient poorly.", "At Ca, a coarser mesh of k-points may change the gradient by up to a quarter, or by 0.04 × 10²¹ V/m² where it is small.", "The remaining notes are on the crystal's structure and ground state.", "Another structure of this formula, one from Alexandria in space group P4/nmm, lies 7 meV per atom below the crystal."]}, "run_times": {"this_property": ["r²SCAN single point with electric field gradients, 2 runs (5 atoms): 27 s (1,944 k-points) and 49 s (4,608 k-points) on 4 vCPUs (Intel Xeon).", "r²SCAN single point (5 atoms, 972 k-points): 18 s on 4 vCPUs (Intel Xeon).", "Together these used 6.3 vCPU-minutes."]}}